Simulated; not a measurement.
{"formula": "LaPd9Cu3", "space_group": "C2/m", "property": "optical response and colour of a metal", "method": {"name": "r²SCAN", "program": "dft", "known_error": "In our tests on 21 metals, its reflectance near 633 nm missed the measured one by 4 percentage points in the median, but by 19 to 28 in copper, TiN and AuAl₂, and in an earlier test by 38 in VN."}, "notes": ["The spectrum is that of independent particles, without local fields or spin–orbit coupling. The free electrons' damping isn't calculated, but taken as 0.1 eV. The transitions between bands are smeared by 0.1 eV, and their lifetimes, which would smooth peaks and dips, are left out.", "A reflectance is a flat surface's at normal incidence, and the colour is that of its mirror reflection in daylight. They and ε are means over polarisations. The film is free-standing and has that mean ε, and the sunlight is AM1.5G. The sphere is far smaller than the wavelength, and a value for a range is a mean over photon energy.", "r²SCAN puts the filled d bands of Cu too high, so any transitions from them begin too low, in a true metal by some tenths of an eV. r²SCAN misplaces the f levels of La, so the transitions from or to them are unreliable.", "The lowest plasmon is taken as the first energy at which ε₁ rises through zero with an ε₂ under 2, or under 5 if that zero is sharp. The strongest peak of energy loss can lie far higher. Over 8 eV ε₁ often grazes zero, so the plasmon can be many eV wide, and another zero could have counted. Its energy hasn't been tested against measurement."], "structure": {"cell": {"a": 5.037, "b": 12.738, "c": 6.735, "beta": 110.37}, "sites": [["La", "2a", 0, 0, 0], ["Pd", "2c", 0, 0, 0.5], ["Pd", "8j", 0.1012, 0.3882, 0.2177], ["Pd", "8j", 0.1642, 0.1779, 0.3441], ["Cu", "2d", 0, 0.5, 0.5], ["Cu", "4e", 0.25, 0.25, 0]], "relaxed_in": "r²SCAN", "starting_structure": "a guess, made by putting other elements into another crystal's structure, and relaxing or resizing it with learned potentials"}, "values": {"unscreened_plasma_energy_of_free_electrons_eV": 3.41, "least_unscreened_plasma_energy_over_polarisations_eV": 3.11, "polarisation_of_plasmon_and_onset": "in the direction in which the crystal conducts best", "lowest_plasmon_eV": 8.09, "interband_onset_eV": null, "reflectance_percent": {"450 nm": 53, "550 nm": 54, "633 nm": 56, "650 nm": 57}, "permittivity_at_633_nm": {"ε1": -2.2, "ε2": 21}, "interband_ε2": {"0.5 eV": 75, "0.75 eV": 49, "1 eV": 37, "1.25 eV": 28, "1.5 eV": 26, "2 eV": 20, "3 eV": 16, "5 eV": 5.7}, "plasmonic_quality_−ε1/ε2_at_633_nm": 0.11, "colour_CIELAB": {"L*": 79, "a*": 2, "b*": 1, "C*": 2}, "sunlight_absorbed_by_an_opaque_piece_percent": 40, "daylight_through_a_10_nm_film_percent": 24, "width_of_hyperbolic_range_eV": 0.0, "absorption_of_a_small_sphere_in_water_um2_per_um3": {"400 to 700 nm": 15, "700 to 1350 nm": 5.2}, "mean_interband_ε2_from_800_to_2500_nm": 40}, "ground_state": {"method": "r²SCAN", "program": "dft", "energy_above_hull_meV_per_atom": 9, "magnetic_order": "none"}, "notes_on_the_results": {"notes": ["The free electrons' plasma energy is 3.41 eV (3.8 along a, 3.3 along b and 3.1 perpendicular to the ab plane). The plasmon is given for light polarised in the direction in which the crystal conducts best. That polarisation's ε₁ first rises through zero at 1.36 eV, but with an ε₂ of 23 that is too damped to count as a plasmon. The lowest zero that is sharp, or has little loss, is the plasmon at 8.09 eV.", "For light polarised in the direction in which the crystal conducts best, the ε₂ of the transitions between bands is already over 1 at 0.3 eV, the lowest energy that is looked at, so no onset is given. A clear window, in which it stays under 1 just above the plasmon, is looked for only where the plasmon lies under 5 eV.", "At 633 nm, by axis, ε is −5.2 + 21i along b, −3.5 + 21i nearly perpendicular to the ab plane and 2.1 + 19i at 9° from a. Depending on the polarisation, the reflectance runs from 51 to 59%, a contrast of 8 points.", "The absorption of a small sphere of it in water has no strong, clear peak between 0.5 and 5 eV, but rises to 94 μm² per μm³ by 5 eV. The sphere's plasmon needs ε₁ near −3.5 and a small ε₂.", "From 1.34 eV to 2.76 eV, ε₁ is negative for one polarisation and positive for another, and that is the widest of several such stretches. But to count as hyperbolic it has to be larger in size than ε₂ in both, and no such range is 0.05 eV wide. Within that stretch it comes nearest at 2.54 eV, where ε is −2.4 + 15i along b and 2.8 + 18i at 21° from a."]}, "run_times": {"this_property": ["r²SCAN single point with independent-particle optics (13 atoms, 375 k-points, 236 bands, k·p interpolation between the k-points): 2.0 min on 16 vCPUs (AMD EPYC)."]}}